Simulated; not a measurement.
{"formula": "Ti2RhPd2", "space_group": "Cmcm", "property": "relaxed structure and formation energy", "method": {"name": "r²SCAN", "program": "dft", "known_error": "On alloys and other crystals with few anions or none in our tests, it missed measured formation enthalpies by 0.05 eV per atom and volumes by 1.5% on average. Its competing phases and elements may have used any of our builds. Put on one zero, their energies agreed within 0.13 meV per atom in nine of ten, but about one magnetic run in fifty ended in another state."}, "notes": ["A learned potential took the relaxation's first steps, and DFT finished it. No distortion of lower symmetry was looked for, except any that an order of spins or orbitals brings, so the crystal may be unstable against one.", "The hull is built from a list of measured and predicted phases of these elements, in the same method. Most of those were relaxed by a learned potential and then loosely by DFT, which in a few left the potential's cell as it was.", "In our tests the cohesive energies of 22 transition metals missed by 0.4 eV per atom on average, and a compound carries its elements' errors in proportion.", "The states at the Fermi level are averaged over about 0.1 eV.", "The formation energy is relative to ω-Ti (lower in r²SCAN than its usual form), fcc Rh and fcc Pd (ferromagnetic in r²SCAN, unlike the real metal; the moments lower that metal by about 10 meV per Pd atom).", "Our list of phases has no other structure of this formula, so none was compared."], "caution": "Some of these results are doubtful; see the notes after them.", "values": {"formation_energy_eV_per_atom": -0.701, "energy_above_hull_meV_per_atom": 14, "cohesive_energy_eV_per_atom": 5.3, "band_gap_eV": 0.0, "states_at_fermi_level_per_eV_per_atom": 0.61, "unenhanced_sommerfeld_coefficient_mJ_per_K2_per_mol_of_atoms": 1.45, "density_g_per_cm3": 9.08, "volume_Å3_per_atom": 15.06, "magnetic_order": "none", "dimensions_of_bonding": 3, "is_polar": false, "nearest_neighbours_Å": {"Ti–Pd": 2.61, "Ti–Rh": 2.74}, "neighbours": {"Ti": "5 Pd (4 at 2.61 and 1 at 2.94 Å), 4 Rh (3 at 2.74 and 1 at 2.75 Å) and 5 Ti (1 at 3.07 and 4 at 3.21 Å)", "Rh": "8 Ti (6 at 2.74 and 2 at 2.75 Å), 2 Pd at 2.83 Å and 4 Rh (2 at 3.20 and 2 at 3.22 Å)", "Pd": "5 Ti (4 at 2.61 and 1 at 2.94 Å), 4 Pd at 2.80 Å and 1 Rh at 2.83 Å"}, "lowest_mixture_of_other_formulas": [{"formula": "TiPd2", "space_group": "Immm", "share_of_atoms": 0.6, "formation_energy_eV_per_atom": -0.649, "structure_is_from": "the Materials Project"}, {"formula": "TiRh", "space_group": "Cmcm", "share_of_atoms": 0.4, "formation_energy_eV_per_atom": -0.814, "structure_is_by_analogy": true}], "energy_above_that_mixture_meV_per_atom": 14}, "structure": {"cell": {"a": 14.6, "b": 4.541, "c": 4.541}, "sites": [["Ti", "8g", 0.1053, 0.2494, 0.25], ["Rh", "4c", 0, 0.7483, 0.25], ["Pd", "8g", 0.1936, 0.7491, 0.25]], "relaxed_in": "r²SCAN", "before_relaxation": {"source": "a calculated one, made by putting other elements into a structure from the Materials Project or the Crystallography Open Database and relaxing it with the learned potential PET-OMat", "space_group": "Cmcm", "cell": {"a": 14.709, "b": 4.575, "c": 4.571}, "sites": [["Ti", "8g", 0.1051, 0.2465, 0.25], ["Rh", "4c", 0, 0.7438, 0.25], ["Pd", "8g", 0.1931, 0.744, 0.25]]}}, "notes_on_the_results": {"notes": ["In a separate calculation of its elastic constants at 0 K, a strain lowered the structure's energy, so it came out mechanically unstable. These values are for it undistorted.", "The crystal's structure is within 0.1 Å of space group I4/mmm.", "No lower state came from starting with parallel or opposed spins."]}, "run_times": {"relaxation_and_ground_state": ["The learned potential PET-MAD, first guess at the structure, which DFT may not use (10 atoms): 14 s on 4 vCPUs (Intel Xeon).", "r²SCAN single point, 8 runs (10 atoms): from 12 s (216 k-points, light settings) to 27 s (216 k-points, spin-polarised, light settings) on 4 vCPUs (AMD EPYC), summing to 2.4 min.", "r²SCAN single point, 4 runs (20 atoms, spin-polarised, light settings): from 19 s (120 k-points) to 38 s (144 k-points) on 16 vCPUs (AMD EPYC), summing to 1.7 min.", "r²SCAN relaxation, 3 runs (10 atoms): from 12 s (280 k-points, 7 steps) to 19 s (280 k-points, 8 steps) on 16 vCPUs (AMD EPYC), summing to 45 s.", "r²SCAN single point with band energies (10 atoms, 288 k-points, bands at 262 k-points): 14 s on 16 vCPUs (AMD EPYC).", "Together these used 54 vCPU-minutes."]}}